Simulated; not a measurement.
{"formula": "C7H7BO3", "space_group": "Cc", "property": "Bader charges", "method": {"name": "r²SCAN+rVV10, with Bader's analysis of the density", "program": "our DFT code", "known_error": "In our tests on over 100 crystals, our DFT code's and VASP's mean charges of an element differed by 0.01 e in the median, and by about 0.3 e at most, in perchlorates, where our DFT code's match a calculation with all the electrons."}, "notes": ["Sites are numbered by element in the order of the structure's list, and are given only where an element's atoms differ by 0.05 e or more.", "A Bader charge is not an oxidation state: in a salt it's usually smaller, and in an alloy it also counts how the atoms share the space.", "Our own script averages the atoms' charges, and gives any maximum of the density on a bond between two like atoms of a non-metal or metalloid to those atoms.", "The remaining notes are on the crystal's structure and ground state.", "In a crystal of molecules, the gap in r²SCAN+rVV10 was typically 35 to 45% narrower than by G₀W₀ in our tests."], "structure": {"cell": {"a": 10.953, "b": 9.786, "c": 6.915, "beta": 118.67}, "sites": [["C", "4a", 0, 0.0034, 0], ["C", "4a", 0.0011, 0.1444, 0.9979], ["C", "4a", 0.2614, 0.3542, 0.4247], ["C", "4a", 0.2611, 0.4958, 0.4244], ["C", "4a", 0.3802, 0.1343, 0.4597], ["C", "4a", 0.3798, 0.4305, 0.9614], ["C", "4a", 0.3812, 0.2832, 0.4602], ["H", "4a", 0.0932, 0.0521, 0.5302], ["H", "4a", 0.0929, 0.2005, 0.0232], ["H", "4a", 0.1679, 0.4508, 0.8995], ["H", "4a", 0.1695, 0.2979, 0.3992], ["H", "4a", 0.1744, 0.2405, 0.7689], ["H", "4a", 0.2835, 0.0842, 0.4359], ["H", "4a", 0.4923, 0.1032, 0.0327], ["B", "4a", 0.3795, 0.2701, 0.9585], ["O", "4a", 0.0046, 0.2968, 0.5571], ["O", "4a", 0.2617, 0.1927, 0.8618], ["O", "4a", 0.4799, 0.0649, 0.4847]], "relaxed_in": "r²SCAN+rVV10", "starting_structure": "a measured one from the Crystallography Open Database"}, "values": {"mean_charges_e": {"C": 0.02, "H": 0.24, "B": 2.3, "O": -1.37}, "charges_of_unlike_sites_e": {"C1": -0.03, "C2": -0.04, "C3": -0.05, "C4": -0.03, "C5": 0.97, "C6": -0.64, "C7": -0.05, "H1": 0.06, "H2": 0.08, "H3": 0.08, "H4": 0.08, "H5": 0.64, "H6": 0.07, "H7": 0.65, "O1": -1.46, "O2": -1.45, "O3": -1.19}, "mean_basin_volumes_Å3": {"C": 10.4, "H": 4.8, "B": 2.0, "O": 17.7}}, "ground_state": {"method": "r²SCAN+rVV10", "program": "our DFT code", "energy_above_hull_meV_per_atom": 208, "magnetic_order": "none"}, "notes_on_the_results": {"notes": ["The remaining notes are on the crystal's structure and ground state.", "Its volume ends 6% smaller than in the measured structure from which it began. The calculation leaves out thermal and zero-point expansion."]}, "run_times": {"this_property": ["Our DFT code, r²SCAN+rVV10 single point with Bader charges (36 atoms, 120 k-points): 18 s on 16 vCPUs (AMD EPYC)."]}}